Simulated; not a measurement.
{"material": "amorphous Si₅₄B₂₃Ca₁₈Al₅ oxide", "nominal_atomic_percent": {"Al": 1.87, "B": 8.58, "Ca": 6.72, "O": 62.69, "Si": 20.15}, "how_its_cells_were_made": "The learned potential PET-MAD-S 1.6 cooled 6 melts of about 99 atoms (starting temperature 3900 to 4400 K) at 110 to 120 K/ps, with its pressure corrected to DFT's, to 45% of their starting temperature, and then to 300 K in a few ps. VASP, in r²SCAN+rVV10 without spin, then relaxed each glass's atoms and volume at 0 K. Springs kept the hot anions from pairing. So fast a quench leaves more disorder than a real glass has, and the composition may really crystallise or unmix.", "cells": 6, "density": {"method": "The volume that VASP's r²SCAN+rVV10 gave after the learned potential's quench.", "known_error": "It was 4% from the measured density (root mean square) in 45 oxide glasses and dense films.", "g_per_cm3": 2.39}, "thermal_conductivity": {"method": "Calculated by the harmonic theory of Allen and Feldman, in r²SCAN+rVV10 without spin, by our plane-wave PAW DFT code. That relaxed each cell's atoms again at its volume, to 0.003 eV/Å, and found its force constants by perturbation theory, at 500 eV and Γ. They were interpolated to 4×4×4 wavevectors, with the long-ranged forces of the Born charges. A mode's diffusivity sums its couplings to the others by the heat flux, and we gave that sum's delta function a Gaussian's standard deviation of 1.5 meV, which is four spacings of the lower half of the modes. The modes have Bose–Einstein statistics, and the structure is frozen at every temperature. Anharmonicity, the long free paths of sound waves, any electrons' heat and a film's interfaces are left out.", "known_error": "It usually reads low, and it failed its check on films. For about 55 bulk oxide glasses at room temperature, it gave a median 0.8 of the measured value, and 0.65 to 1.1 for eight in ten. About a quarter of those were measured as diffusivities, which we multiplied by our own heat capacities. For 19 oxide and nitride films the median was 0.8 too, but that range was 0.5 to 1.6, and it predicted the changes between one laboratory's films no better than assuming none. In–Zn and In–Ga–Zn oxides read 0.45 to 0.75, and no oxide of Hf or Zr could be checked. Other temperatures are nearly unchecked, and the cold values can be much lower still, as Si₃N₄'s was at 100 K.", "numerical_tests": "In tests on three to fourteen oxide cells each, other k-points, a higher cutoff or HSE06 moved the value at 300 K by under 2%. Twice the atoms moved Al₂O₃'s by 2%, and SiO₂'s by −1 ± 8%. VASP's force constants, with our own sum, agreed within 3% in two cells.", "cautions": ["Some of these results are doubtful; see the notes after them."], "at_300_k_w_per_m_k": 0.764, "its_standard_error_over_the_cells": 0.02, "by_cell_at_300_k_w_per_m_k": {"1": 0.773, "2": 0.739, "3": 0.766, "4": 0.843, "5": 0.681, "6": 0.784}, "thermal_diffusivity_at_300_k_mm2_per_s": 0.421, "by_temperature_w_per_m_k": {"100 K": 0.395, "150 K": 0.539, "200 K": 0.639, "250 K": 0.711, "300 K": 0.764, "400 K": 0.839, "500 K": 0.885, "600 K": 0.916}, "notes_on_the_results": {"cautions": ["In cell 5, some interpolated modes away from Γ are imaginary, and are left out."]}}, "minimum_thermal_conductivity": {"method": "Cahill and Pohl's formula, for comparison, with the speeds of sound from Voigt's averages of VASP's r²SCAN+rVV10 elastic constants. For those a learned potential proposed how the ions follow a strain.", "known_error": "For about 75 oxides and nitrides, the value at 300 K was a median 1.0 times the measured one, and 0.7 to 1.6 for eight in ten. Such cells' Young's moduli average about a fifth under the measured ones, so the speeds are probably a tenth low.", "longitudinal_and_transverse_speeds_km_per_s": [5.77, 3.2], "at_300_k_w_per_m_k": 1.0, "at_high_temperature_w_per_m_k": 1.2}, "thermodynamics": {"method": "Our harmonic sums over the same r²SCAN+rVV10 modes of our DFT code, at constant volume.", "known_error": "They weren't checked against measurements. They leave out anharmonicity, expansion, the glass transition and the configurational entropy.", "heat_capacity_j_per_g_k": {"100 K": 0.286, "150 K": 0.438, "200 K": 0.564, "250 K": 0.67, "300 K": 0.758, "400 K": 0.894, "500 K": 0.987, "600 K": 1.05}, "vibrational_entropy_at_300_k_j_per_k_and_mole_of_atoms": 14.9, "zero_point_energy_mev_per_atom": 103.0}, "vibrations": {"method": "Our sums over the same harmonic r²SCAN+rVV10 modes and Allen–Feldman diffusivities of our DFT code, with the cells pooled. A participation ratio is 1 where all atoms share a mode's energy equally.", "known_error": "They weren't checked against measurements. In four cells of various glasses, VASP's wavenumbers agreed within about 5 cm⁻¹ (root mean square). So small a cell describes the lowest band poorly, and overstates a localised mode's participation ratio.", "columns": ["per cent of the modes", "their mean diffusivity in mm²/s", "per cent of the conductivity at 300 K", "their mean participation ratio at Γ", "per cent of the infrared intensity at Γ, by the Born charges of every cell"], "by_wavenumber_per_cm": {"0 to 100": [6.6, 0.793, 20.4, 0.4, 0.3], "100 to 200": [13.1, 0.561, 27.7, 0.39, 1.2], "200 to 300": [12.4, 0.46, 19.9, 0.41, 2.7], "300 to 400": [11.8, 0.362, 13.4, 0.44, 4.3], "400 to 500": [10.6, 0.298, 8.7, 0.41, 7.9], "500 to 600": [6.4, 0.209, 3.1, 0.31, 4.4], "600 to 700": [6.2, 0.209, 2.4, 0.26, 3.3], "700 to 800": [6.1, 0.21, 1.9, 0.25, 5.3], "800 to 900": [4.3, 0.098, 0.5, 0.16, 4.8], "900 to 1000": [5.1, 0.098, 0.4, 0.13, 13.8], "1000 to 1100": [7.3, 0.186, 0.9, 0.19, 21.7], "1100 to 1200": [4.9, 0.199, 0.5, 0.14, 11.0], "1200 to 1300": [1.8, 0.093, 0.1, 0.07, 4.3], "1300 to 1400": [1.5, 0.106, 0.0, 0.04, 7.2], "1400 to 1500": [1.9, 0.182, 0.1, 0.05, 7.1], "1500 to 1600": [0.2, 0.048, 0.0, 0.02, 0.7]}}, "dielectric_response": {"method": "Perturbation theory in r²SCAN+rVV10 by our DFT code, on a shifted 2×2×2 mesh, with the ions' part from the harmonic modes at Γ. One soft mode can dominate that part in a cell, so these are medians over every cell.", "known_error": "These weren't themselves checked against measurements. In 356 oxide cells both constants were a median 2% above those of a method in VASP, whose static constant erred by about 25% against measured oxides. That one was 1.6 to 1.8 times too high for five of nine films with much La or Zr, and only 0.4 to 0.6 of the four highest measured constants, those of Nb₂O₅, SrTa₂O₆, LaLuO₃ and a bismuth borate.", "electronic_dielectric_constant": 2.35, "static_dielectric_constant": 5.33, "mean_born_charges_e": {"Al": 2.66, "B": 2.22, "Ca": 2.32, "O": -1.65, "Si": 3.14}}, "run_times": ["r²SCAN+rVV10 relaxation, perturbation theory with a field and Allen–Feldman sums in our DFT code, 6 runs (97 to 102 atoms): 344 to 444 s each on 16 vCPUs (AMD EPYC)."]}